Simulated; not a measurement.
{"formula": "Ba2GaGeN", "space_group": "P2_1/m", "property": "point defect", "of": {"defect": "interstitial H"}, "method": {"name": "HSE06 supercell at one k-point, with the atoms held where r²SCAN+rVV10 left them after a search in PBEsol, and corrected for its size", "program": "VASP 6.6.1, with our DFT code for the band gap and the permittivities, and pydefect 0.10.1 for the correction", "known_error": "Hydrogen's levels were 0.09 eV from measured ones on average in eight semiconductors; those tests had no host whose gap r²SCAN closes."}, "notes": ["Charges from +1 to −1 were calculated, in a supercell of 50 atoms whose images lie 10.6 Å apart. There, at one mean-value k-point, away from Γ, VASP relaxed twelve defect structures with PBEsol, and then, with r²SCAN+rVV10, the best at each charge that the defect held. A relaxation stops, often at its first step in the second functional, once it is predicted to gain under 4 meV more in the first or 8 meV in the second, and that gain is counted. One that runs out of steps may have up to 50 meV left. The size correction (after Kumagai and Oba) uses a static permittivity of 16 to 39 by axis, from our DFT code's perturbation theory with r²SCAN. That functional gives this crystal a direct gap of only 0.51 eV, so the permittivity is a rough one, from a coarse k-mesh that avoids the points of high symmetry.", "Only its likeliest places were calculated, so a lower one may have been missed. Only the nearest neighbours are listed, so longer bonds may be left out.", "A shallow level's depth isn't the hybrid's own, since the model takes its mass and permittivity from the study in r²SCAN."], "caution": "Some of these results are doubtful; see the notes after them.", "values": {"host_band_gap_eV": 0.38, "stable_charges": [1, 0], "transition_levels": [{"charges": "+1/0", "above_valence_band_eV": 0.38, "below_conduction_band_eV": 0.0, "kind": "shallow donor"}]}, "structure": {"cell": {"a": 7.246, "b": 4.184, "c": 9.265, "beta": 108.86}, "sites": [["Ba", "2e", 0.1887, 0.25, 0.3819], ["Ba", "2e", 0.2033, 0.25, 0.9609], ["Ga", "2e", 0.5398, 0.25, 0.754], ["Ge", "2e", 0.6575, 0.25, 0.297], ["N", "2e", 0.8146, 0.25, 0.8281]], "relaxed_in": "r²SCAN+rVV10", "starting_structure": "a measured one from the Crystallography Open Database"}, "ground_state": {"method": "r²SCAN+rVV10", "program": "our DFT code", "energy_above_hull_meV_per_atom": 0, "magnetic_order": "none"}, "notes_on_the_results": {"notes": ["VASP then ran HSE06 on three of the defect's structures and on the perfect cell, with the atoms held. Those are the states that were stable in r²SCAN or might become so, and the hybrid hasn't tested any other charge. The valence-band top is the perfect cell's highest level, moved by r²SCAN's step from its k-point to the true top, and the gap of 0.4 eV is HSE06's by our DFT code.", "As the Fermi level rises through the gap, the defect's charge goes from +1 to 0. (+1/0) is shallow: no deeper state of its electron was found, and a hydrogen-like model with a calculated band mass of 0.46 free-electron masses binds it by under 0.01 eV. No negative state was found to be stable in the gap (though the crossing (+1/−1) lies only 0.14 eV inside the conduction band).", "Counting from the valence-band top, the study from r²SCAN+rVV10's energies, in the same gap, has (+1/0) shallow, under 0.01 eV from the conduction-band bottom by a hydrogen-like model.", "At a charge of +1, it has 1 N at 1.01 Å.", "In HSE06 some of the charge is in a band at a charge of 0, so that state is left out.", "These further numbers aren't settled. A state at a charge of 0 isn't counted, since some of the charge is in a band. If it is counted, then by HSE06's own states, at +1, 0 and −1, (+1/0) lies 0.09 eV inside the conduction band. The energy of so spread an electron depends on the cell. At its one k-point, the perfect crystal's lowest empty level lies 0.31 eV above the conduction-band bottom, and the electron gains up to 0.10 eV by exchange with itself.", "In r²SCAN+rVV10 the crystal's bands meet or nearly do, so its step to the valence-band top is rough.", "The remaining notes are on the crystal's structure and ground state.", "In r²SCAN+rVV10, a gap as narrow as this crystal's is often half the real one, or less."]}, "run_times": {"this_property": ["Our DFT code, r²SCAN single point, 2 runs (10 atoms): 8 s (36 k-points) and 14 s (144 k-points) on 4 vCPUs (AMD EPYC).", "Our DFT code, r²SCAN single point with band energies (10 atoms, 96 k-points, bands at 160 k-points): 14 s on 16 vCPUs (AMD EPYC).", "Our DFT code, r²SCAN single point with band energies, 2 runs (10 atoms, 96 k-points): 13 s (bands at 15 k-points) and 14 s (bands at 22 k-points) on 4 vCPUs (AMD EPYC).", "Our DFT code, HSE06 single point with band energies, 4 runs (10 atoms, 70 k-points): from 3.0 min (bands at 2 k-points) to 6.0 min (bands at 14 k-points) on 16 vCPUs (AMD EPYC), summing to 18 min.", "Our DFT code, r²SCAN single point with band energies (10 atoms, 72 k-points, bands at 4 k-points): 13 s on 4 vCPUs (AMD EPYC).", "Our DFT code, r²SCAN DFPT permittivity and Born charges with their ground state (10 atoms, 36 k-points): 2.1 min on 16 vCPUs (AMD EPYC).", "Our DFT code, r²SCAN DFPT Γ-point phonons with their ground state (10 atoms, 36 k-points): 7.4 min on 16 vCPUs (AMD EPYC).", "pydefect, finite-size charge corrections, 14 runs: 2 to 3 s each on 4 vCPUs (AMD EPYC), summing to 32 s.", "Its runs, timed or not, include those on the perfect crystal, and the semilocal search for the defect's structures."]}}